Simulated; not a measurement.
{"formula": "Fe2Sc3B2N3", "space_group": "I4/mmm", "property": "plasma frequency and Fermi velocity", "method": {"name": "r²SCAN", "program": "The DFT code and BoltzTraP2 26.3.1", "known_error": "In our tests on 28 metals, its plasma frequencies missed the measured ones by 13% in the median and were mostly too high, most of all in the magnets Fe and FeSn, at 1.7 and 2.6 times the measured."}, "notes": ["BoltzTraP2 interpolated the bands from 1223 irreducible k-points. The sums over the Fermi surface are at 300 K, without spin–orbit coupling. The plasma frequency is Drude's, unscreened. All electrons are taken to have one mean free path λ, which isn't calculated. Correlations that make electrons heavier are left out.", "These are the figures of the magnetic order that is given, and can change much with that order.", "The remaining notes are on the crystal's structure and ground state.", "r²SCAN can give a metal moments that are too large, or that the real one lacks, and can choose the wrong order."], "caution": "The crystal's structure or ground state is in some doubt; see the notes after the results.", "structure": {"cell": {"a": 3.254, "c": 19.663}, "sites": [["Fe", "4d", 0, 0.5, 0.25], ["Sc", "2a", 0, 0, 0], ["Sc", "4e", 0, 0, 0.3844], ["B", "4e", 0, 0, 0.1827], ["N", "2b", 0, 0, 0.5], ["N", "4e", 0, 0, 0.1085]], "relaxed_in": "r²SCAN", "starting_structure": "a calculated one from the Alexandria database"}, "values": {"plasma_frequency_eV": 3.04, "rms_fermi_velocity_1e5_m_per_s": 3.89, "resistivity_times_mean_free_path_1e-16_ohm_m2": 22.6, "lowest_plasma_frequency_eV": 2.25, "highest_plasma_frequency_eV": 3.37, "resistivity_times_mean_free_path_along_best_axis_1e-16_ohm_m2": 18.5, "resistivity_times_mean_free_path_along_worst_axis_1e-16_ohm_m2": 41.3, "spin_polarisation_of_current_percent": 28}, "ground_state": {"method": "r²SCAN", "program": "dft", "energy_above_hull_meV_per_atom": 111, "magnetic_order": "ferromagnetic", "kind_of_order_is_decided_in_this_method": false}, "notes_on_the_results": {"notes": ["The plasma frequency is 3.37 eV in the ab plane and 2.25 along c, with a root mean square of 3.04.", "The resistivity times λ is 18.5 × 10⁻¹⁶ Ω m² in the ab plane and 41.3 along c, with a harmonic mean of 22.6.", "The mean plasma frequency is 2.43 eV for the majority spin and 1.83 eV for the minority spin, which add in squares. In these sums the two spins have 0.11 and 0.13 states per eV and atom, with root-mean-square velocities of 4.56 and 3.19 × 10⁵ m/s. With one relaxation time, the current's spin polarisation is 28%, in favour of the majority spin.", "The remaining notes are on the crystal's structure and ground state.", "The magnetic order is undecided, since the lowest states are too close to rank with confidence."]}, "run_times": {"this_property": ["r²SCAN single point with band energies, 8 runs (10 atoms, 1,024 k-points, spin-polarised): from 11 s (bands at 72 k-points) to 23 s (bands at 456 k-points) on 16 vCPUs (AMD EPYC), summing to 2.4 min.", "BoltzTraP2, band interpolation and Boltzmann transport, 4 runs (10 atoms): from 6 s (6 bands, 72 irreducible k-points) to 11 s (7 bands, 1,223 irreducible k-points) on 4 vCPUs (AMD EPYC), summing to 30 s.", "Together these used 41 vCPU-minutes."]}}